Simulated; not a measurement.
{"formula": "C3H9AsN6O4", "space_group": "P-1", "property": "refractive index and optical absorption", "method": {"name": "r²SCAN+rVV10 by independent particles, moved to HSE06's gap, without excitons, local fields, phonons or spin–orbit coupling", "program": "dft", "known_error": "In our tests on three crystals of molecules or rare-gas atoms the refractive index was 6 to 9% too high, partly because their relaxed cells are denser than the measured ones."}, "notes": ["Local fields, which are strong in a molecule or a molecular ion, would lower the index most along its bonds, and can halve the birefringence, though they hardly changed a carbonate's.", "The onsets rest on HSE06's gap, which is too narrow in such crystals, and leave out excitons, which lower a real edge and so take back much of that error, or reverse it. In our two tests, that gap lay 0.3 and 0.4 eV above the measured edge of absorption.", "The remaining notes are on the crystal's structure and ground state.", "In a crystal of molecules, the gap in r²SCAN+rVV10 was typically 35 to 45% narrower than by G₀W₀ in our tests."], "caution": "The crystal's structure or ground state is in some doubt; see the notes after the results.", "values": {"refractive_index_at_long_wavelengths": 1.68, "electronic_permittivity": 2.83, "refractive_index_at_589_nm": 1.71, "refractive_index_at_589_nm_by_polarisation": {"at 47° from a": 1.51, "at 37° from b": 1.78, "at 48° from a": 1.82}, "birefringence_at_long_wavelengths": 0.283, "birefringence_at_589_nm": 0.308, "abbe_number": 37, "onset_of_direct_absorption_at_1_per_μm_eV": 5.91, "onset_above_band_gap_eV": 0.26, "onset_of_direct_absorption_at_10_per_μm_eV": 5.96, "direct_absorption_at_589_nm_per_μm": 0, "efficiency_of_an_ideal_solar_cell_0.5_μm_thick_by_direct_absorption_percent": 0.0}, "structure": {"cell": {"a": 4.651, "b": 9.163, "c": 10.312, "alpha": 82.2, "beta": 87.79, "gamma": 82}, "sites": [["C", "2i", 0.0785, 0.3313, 0.3769], ["C", "2i", 0.057, 0.8699, 0.7152], ["C", "2i", 0.2353, 0.8148, 0.5167], ["H", "2i", -0.0608, 0.9049, 0.9018], ["H", "2i", 0.1884, 0.5244, 0.4248], ["H", "2i", 0.1521, 0.7463, 0.127], ["H", "2i", 0.1469, 0.0316, 0.8192], ["H", "2i", 0.2473, 0.2673, 0.2009], ["H", "2i", 0.3083, 0.4804, 0.2739], ["H", "2i", 0.2994, 0.5672, 0.8897], ["H", "2i", 0.3949, 0.7905, 0.3342], ["H", "2i", 0.4805, 0.0666, 0.5942], ["As", "2i", 0.3662, 0.3188, 0.9367], ["O", "2i", 0.1451, 0.1925, 0.9306], ["O", "2i", 0.1847, 0.4871, 0.8699], ["O", "2i", 0.345, 0.708, 0.1724], ["O", "2i", 0.4874, 0.3212, 0.0862], ["N", "2i", 0.105, 0.2437, 0.2795], ["N", "2i", 0.0276, 0.948, 0.815], ["N", "2i", 0.0892, 0.6967, 0.5187], ["N", "2i", 0.2334, 0.4439, 0.3642], ["N", "2i", 0.2303, 0.9018, 0.6132], ["N", "2i", 0.4021, 0.8464, 0.4123]], "relaxed_in": "r²SCAN+rVV10", "starting_structure": "a calculated one from the Materials Cloud three-dimensional crystals database, as copied in the data set Massive Atomic Diversity"}, "ground_state": {"method": "r²SCAN+rVV10", "program": "dft", "energy_above_hull_meV_per_atom": 53, "magnetic_order": "none"}, "notes_on_the_results": {"notes": ["Every transition is moved up by 1.08 eV, which makes the least direct gap 5.82 eV, as in HSE06. The band gap in HSE06 is 5.65 eV, and without phonons nothing is absorbed between the two.", "The transition across r²SCAN+rVV10's least direct gap, at Γ, is weak: its Kane energy 2|p|²/m is 0.05 eV, as a mean over polarisations. The first transition at that point whose mean Kane energy is 1 eV or more lies 0.42 eV higher.", "Some polarisation reaches 1 per μm at 5.90 eV, and at 6.06 eV all of them do, a spread of 0.16 eV. The first polarisation lies at 39° from a and the last at 51° from b, 88° apart.", "Up to 13 eV, the mean ε₂, smoothed, has peaks of 6.0 at 6.3 eV, 1.0 at 8.6 eV and 1.9 at 10.6 eV.", "The remaining notes are on the crystal's structure and ground state.", "The crystal's relaxation moved far from the starting structure."]}, "run_times": {"this_property": ["HSE06 single point with band energies (46 atoms, 12 k-points, bands at 6 k-points): 45 s on 16 vCPUs (AMD EPYC).", "r²SCAN+rVV10 single point with independent-particle optics, 2 runs (46 atoms, 48 k-points): 30 s (1 k-point for the optics, 74 empty bands) and 6.3 min (108 empty bands) on 16 vCPUs (AMD EPYC).", "Together these used 2.0 vCPU-hours."]}}